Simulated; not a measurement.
{"formula": "Rb2Co(SO4)2·6H2O", "space_group": "P2_1/c", "property": "infrared spectrum", "method": {"name": "r²SCAN+U (U = 2.3 eV on Co), from the harmonic vibrations at Γ and the Born charges, with those charges from Berry phases, and with the electronic permittivity in HSE06", "program": "dft", "known_error": "In our tests of r²SCAN on 200 measured infrared and Raman lines of 41 crystals, half of the frequencies were within 1.6% and nine in ten within 7%, soft ones worst, but no intensity was compared with a measurement; none of those tests was on a magnet."}, "notes": ["In our tests HSE06's electronic permittivity was 5% below the measured one in MnO, and 7 to 25% below PBEsol+U's in four oxides.", "By symmetry, the optical modes are 45Ag + 45Bg, seen in Raman spectra alone; and 47Au + 46Bu, seen in infrared spectra alone.", "Only a few kinds of bond are examined in naming a mode's motion, so it may also stretch others.", "The lines are at their harmonic, transverse frequencies. Stability away from Γ wasn't calculated. Intensities are areas, averaged over directions and for a mole of the formula as it's written. A relative one has the largest as 100, and is null where symmetry forbids the line. Brackets give the direction of the field that is absorbed. Only the main shares of the kinetic energy are given.", "Harmonic stretches of bonds to H lie several per cent above the real ones.", "The remaining notes are on the crystal's structure and ground state.", "In our tests on oxides, the gap in r²SCAN with a U missed measured ones by 0.5 eV on average, and was about as often too wide as too narrow.", "r²SCAN+U can choose the wrong magnetic order, or give one to a crystal that really has none."], "caution": "Some of these results are doubtful; see the notes after them.", "values": {"infrared_active_lines": 93, "strongest_line_cm-1": 3330, "its_intensity_km_per_mol": 3251, "total_intensity_km_per_mol": 28442, "highest_polar_longitudinal_frequency_cm-1": 3510, "lines": [{"frequency_cm-1": 38, "symmetry": "Au (∥ b)", "relative_intensity": 0, "raman_active": false, "kinetic_energy": "O 42%, Rb 31%"}, {"frequency_cm-1": 39, "symmetry": "Ag", "relative_intensity": null, "raman_active": true, "kinetic_energy": "Rb 60%, O 28%"}, {"frequency_cm-1": 48, "symmetry": "Au (∥ b)", "relative_intensity": 0, "raman_active": false, "kinetic_energy": "O 54%, Co 21%"}, {"frequency_cm-1": 49, "symmetry": "Bu (⊥ b)", "relative_intensity": 0, "raman_active": false, "kinetic_energy": "Rb 38%, O 37%"}, {"frequency_cm-1": 51, "symmetry": "Ag", "relative_intensity": null, "raman_active": true, "kinetic_energy": "Rb 66%, O 24%"}, {"frequency_cm-1": 52, "symmetry": "Bg", "relative_intensity": null, "raman_active": true, "kinetic_energy": "Rb 77%, O 20%"}, {"frequency_cm-1": 56, "symmetry": "Ag", "relative_intensity": null, "raman_active": true, "kinetic_energy": "Rb 76%, O 22%"}, {"frequency_cm-1": 58, "symmetry": "Au (∥ b)", "relative_intensity": 0, "raman_active": false, "kinetic_energy": "Rb 65%, O 30%"}, {"frequency_cm-1": 64, "symmetry": "Bg", "relative_intensity": null, "raman_active": true, "kinetic_energy": "Rb 70%, O 27%"}, {"frequency_cm-1": 64, "symmetry": "Bu (⊥ b)", "relative_intensity": 0, "raman_active": false, "kinetic_energy": "Rb 58%, O 31%"}, {"frequency_cm-1": 69, "symmetry": "Bg", "relative_intensity": null, "raman_active": true, "kinetic_energy": "Rb 57%, O 34%"}, {"frequency_cm-1": 78, "symmetry": "Bg", "relative_intensity": null, "raman_active": true, "kinetic_energy": "O 56%, Rb 28%"}, {"frequency_cm-1": 80, "symmetry": "Au (∥ b)", "relative_intensity": 0, "raman_active": false, "kinetic_energy": "Rb 56%, O 22%, Co 19%"}, {"frequency_cm-1": 81, "symmetry": "Bu (⊥ b)", "relative_intensity": 1, "raman_active": false, "kinetic_energy": "Rb 57%, O 27%"}, {"frequency_cm-1": 83, "symmetry": "Ag", "relative_intensity": null, "raman_active": true, "kinetic_energy": "O 74%"}, {"frequency_cm-1": 88, "symmetry": "Bu (⊥ b)", "relative_intensity": 0, "raman_active": false, "kinetic_energy": "O 49%, Co 27%, Rb 17%"}, {"frequency_cm-1": 90, "symmetry": "Au (∥ b)", "relative_intensity": 0, "raman_active": false, "kinetic_energy": "O 45%, Rb 36%"}, {"frequency_cm-1": 95, "symmetry": "Au (∥ b)", "relative_intensity": 1, "raman_active": false, "kinetic_energy": "O 44%, Rb 39%"}, {"frequency_cm-1": 96, "symmetry": "Bg", "relative_intensity": null, "raman_active": true, "kinetic_energy": "O 60%, Rb 20%, S 17%"}, {"frequency_cm-1": 97, "symmetry": "Ag", "relative_intensity": null, "raman_active": true, "kinetic_energy": "O 51%, Rb 33%"}, {"frequency_cm-1": 97, "symmetry": "Au (∥ b)", "relative_intensity": 0, "raman_active": false, "kinetic_energy": "O 61%, Co 23%"}, {"frequency_cm-1": 103, "symmetry": "Bu (⊥ b)", "relative_intensity": 0, "raman_active": false, "kinetic_energy": "O 49%, Rb 35%"}, {"frequency_cm-1": 104, "symmetry": "Bg", "relative_intensity": null, "raman_active": true, "kinetic_energy": "O 69%, S 24%", "motion": "shifts SO₄ groups"}, {"frequency_cm-1": 109, "symmetry": "Ag", "relative_intensity": null, "raman_active": true, "kinetic_energy": "O 57%, Rb 27%"}, {"frequency_cm-1": 118, "symmetry": "Bg", "relative_intensity": null, "raman_active": true, "kinetic_energy": "O 76%, Rb 19%", "motion": "turns SO₄ groups"}, {"frequency_cm-1": 119, "symmetry": "Ag", "relative_intensity": null, "raman_active": true, "kinetic_energy": "O 72%"}, {"frequency_cm-1": 120, "symmetry": "Bu (⊥ b)", "relative_intensity": 0, "raman_active": false, "kinetic_energy": "O 72%"}, {"frequency_cm-1": 122, "symmetry": "Au (∥ b)", "relative_intensity": 0, "raman_active": false, "kinetic_energy": "O 73%"}, {"frequency_cm-1": 124, "symmetry": "Bu (⊥ b)", "relative_intensity": 2, "raman_active": false, "kinetic_energy": "O 61%, Co 19%"}, {"frequency_cm-1": 129, "symmetry": "Ag", "relative_intensity": null, "raman_active": true, "kinetic_energy": "O 92%"}, {"frequency_cm-1": 131, "symmetry": "Bu (⊥ b)", "relative_intensity": 0, "raman_active": false, "kinetic_energy": "O 80%"}, {"frequency_cm-1": 131, "symmetry": "Bg", "relative_intensity": null, "raman_active": true, "kinetic_energy": "O 83%"}, {"frequency_cm-1": 134, "symmetry": "Ag", "relative_intensity": null, "raman_active": true, "kinetic_energy": "O 86%"}, {"frequency_cm-1": 139, "symmetry": "Bg", "relative_intensity": null, "raman_active": true, "kinetic_energy": "O 81%"}, {"frequency_cm-1": 142, "symmetry": "Au (∥ b)", "relative_intensity": 2, "raman_active": false, "kinetic_energy": "O 60%, Co 25%"}, {"frequency_cm-1": 147, "symmetry": "Bu (⊥ b)", "relative_intensity": 3, "raman_active": false, "kinetic_energy": "O 58%, Co 28%"}, {"frequency_cm-1": 148, "symmetry": "Ag", "relative_intensity": null, "raman_active": true, "kinetic_energy": "O 88%", "motion": "shifts H₂O groups"}, {"frequency_cm-1": 154, "symmetry": "Au (∥ b)", "relative_intensity": 0, "raman_active": false, "kinetic_energy": "O 61%, Co 26%"}, {"frequency_cm-1": 154, "symmetry": "Bg", "relative_intensity": null, "raman_active": true, "kinetic_energy": "O 89%", "motion": "shifts H₂O groups"}, {"frequency_cm-1": 158, "symmetry": "Bu (⊥ b)", "relative_intensity": 2, "raman_active": false, "kinetic_energy": "O 66%, Co 24%"}, {"frequency_cm-1": 160, "symmetry": "Au (∥ b)", "relative_intensity": 0, "raman_active": false, "kinetic_energy": "O 84%"}, {"frequency_cm-1": 168, "symmetry": "Bg", "relative_intensity": null, "raman_active": true, "kinetic_energy": "O 89%", "motion": "shifts H₂O groups"}, {"frequency_cm-1": 174, "symmetry": "Bu (⊥ b)", "relative_intensity": 0, "raman_active": false, "kinetic_energy": "O 83%", "motion": "shifts H₂O groups"}, {"frequency_cm-1": 178, "symmetry": "Au (∥ b)", "relative_intensity": 0, "raman_active": false, "kinetic_energy": "O 87%", "motion": "shifts H₂O groups"}, {"frequency_cm-1": 178, "symmetry": "Ag", "relative_intensity": null, "raman_active": true, "kinetic_energy": "O 93%", "motion": "shifts H₂O groups"}, {"frequency_cm-1": 179, "symmetry": "Bg", "relative_intensity": null, "raman_active": true, "kinetic_energy": "O 92%", "motion": "shifts H₂O groups"}, {"frequency_cm-1": 180, "symmetry": "Au (∥ b)", "relative_intensity": 1, "raman_active": false, "kinetic_energy": "O 78%", "motion": "shifts H₂O groups"}, {"frequency_cm-1": 183, "symmetry": "Bu (⊥ b)", "relative_intensity": 0, "raman_active": false, "kinetic_energy": "O 78%", "motion": "shifts H₂O groups"}, {"frequency_cm-1": 184, "symmetry": "Ag", "relative_intensity": null, "raman_active": true, "kinetic_energy": "O 89%", "motion": "shifts H₂O groups"}, {"frequency_cm-1": 201, "symmetry": "Au (∥ b)", "relative_intensity": 0, "raman_active": false, "kinetic_energy": "O 74%, Co 18%"}, {"frequency_cm-1": 204, "symmetry": "Bu (⊥ b)", "relative_intensity": 1, "raman_active": false, "kinetic_energy": "O 87%", "motion": "shifts H₂O groups"}, {"frequency_cm-1": 230, "symmetry": "Bg", "relative_intensity": null, "raman_active": true, "kinetic_energy": "O 87%", "motion": "shifts H₂O groups"}, {"frequency_cm-1": 231, "symmetry": "Ag", "relative_intensity": null, "raman_active": true, "kinetic_energy": "O 87%", "motion": "shifts H₂O groups"}, {"frequency_cm-1": 238, "symmetry": "Au (∥ b)", "relative_intensity": 0, "raman_active": false, "kinetic_energy": "O 81%", "motion": "shifts H₂O groups"}, {"frequency_cm-1": 240, "symmetry": "Bu (⊥ b)", "relative_intensity": 3, "raman_active": false, "kinetic_energy": "O 78%", "motion": "shifts H₂O groups"}, {"frequency_cm-1": 243, "symmetry": "Ag", "relative_intensity": null, "raman_active": true, "kinetic_energy": "O 89%", "motion": "shifts H₂O groups"}, {"frequency_cm-1": 249, "symmetry": "Bu (⊥ b)", "relative_intensity": 0, "raman_active": false, "kinetic_energy": "O 84%", "motion": "shifts H₂O groups"}, {"frequency_cm-1": 256, "symmetry": "Bg", "relative_intensity": null, "raman_active": true, "kinetic_energy": "O 91%", "motion": "shifts H₂O groups"}, {"frequency_cm-1": 258, "symmetry": "Au (∥ b)", "relative_intensity": 0, "raman_active": false, "kinetic_energy": "O 87%", "motion": "shifts H₂O groups"}, {"frequency_cm-1": 264, "symmetry": "Bu (⊥ b)", "relative_intensity": 4, "raman_active": false, "kinetic_energy": "O 85%", "motion": "shifts H₂O groups"}, {"frequency_cm-1": 269, "symmetry": "Ag", "relative_intensity": null, "raman_active": true, "kinetic_energy": "O 90%", "motion": "shifts H₂O groups"}, {"frequency_cm-1": 270, "symmetry": "Au (∥ b)", "relative_intensity": 1, "raman_active": false, "kinetic_energy": "O 83%", "motion": "shifts H₂O groups"}, {"frequency_cm-1": 277, "symmetry": "Bg", "relative_intensity": null, "raman_active": true, "kinetic_energy": "O 86%", "motion": "shifts H₂O groups"}, {"frequency_cm-1": 305, "symmetry": "Bg", "relative_intensity": null, "raman_active": true, "kinetic_energy": "O 89%", "motion": "shifts H₂O groups"}, {"frequency_cm-1": 306, "symmetry": "Ag", "relative_intensity": null, "raman_active": true, "kinetic_energy": "O 90%", "motion": "shifts H₂O groups"}, {"frequency_cm-1": 321, "symmetry": "Ag", "relative_intensity": null, "raman_active": true, "kinetic_energy": "O 91%", "motion": "shifts H₂O groups"}, {"frequency_cm-1": 330, "symmetry": "Bg", "relative_intensity": null, "raman_active": true, "kinetic_energy": "O 92%", "motion": "shifts H₂O groups"}, {"frequency_cm-1": 352, "symmetry": "Au (∥ b)", "relative_intensity": 2, "raman_active": false, "kinetic_energy": "O 72%, Co 21%", "motion": "shifts H₂O groups"}, {"frequency_cm-1": 355, "symmetry": "Bu (⊥ b)", "relative_intensity": 0, "raman_active": false, "kinetic_energy": "O 70%, Co 22%", "motion": "shifts H₂O groups"}, {"frequency_cm-1": 367, "symmetry": "Bu (⊥ b)", "relative_intensity": 1, "raman_active": false, "kinetic_energy": "O 68%, Co 26%", "motion": "shifts H₂O groups"}, {"frequency_cm-1": 369, "symmetry": "Au (∥ b)", "relative_intensity": 0, "raman_active": false, "kinetic_energy": "O 68%, Co 26%", "motion": "shifts H₂O groups"}, {"frequency_cm-1": 395, "symmetry": "Bg", "relative_intensity": null, "raman_active": true, "kinetic_energy": "O 92%", "motion": "shifts H₂O groups"}, {"frequency_cm-1": 399, "symmetry": "Ag", "relative_intensity": null, "raman_active": true, "kinetic_energy": "O 92%", "motion": "shifts H₂O groups"}, {"frequency_cm-1": 421, "symmetry": "Au (∥ b)", "relative_intensity": 0, "raman_active": false, "kinetic_energy": "O 72%, Co 23%", "motion": "shifts H₂O groups"}, {"frequency_cm-1": 421, "symmetry": "Bu (⊥ b)", "relative_intensity": 3, "raman_active": false, "kinetic_energy": "O 73%, Co 22%", "motion": "stretches Co–O"}, {"frequency_cm-1": 435, "symmetry": "Au (∥ b)", "relative_intensity": 0, "raman_active": false, "kinetic_energy": "O 97%", "motion": "bends SO₄ groups"}, {"frequency_cm-1": 439, "symmetry": "Bg", "relative_intensity": null, "raman_active": true, "kinetic_energy": "O 98%", "motion": "bends SO₄ groups"}, {"frequency_cm-1": 440, "symmetry": "Bu (⊥ b)", "relative_intensity": 0, "raman_active": false, "kinetic_energy": "O 92%", "motion": "bends SO₄ groups"}, {"frequency_cm-1": 443, "symmetry": "Ag", "relative_intensity": null, "raman_active": true, "kinetic_energy": "O 98%", "motion": "bends SO₄ groups"}, {"frequency_cm-1": 457, "symmetry": "Ag", "relative_intensity": null, "raman_active": true, "kinetic_energy": "O 98%", "motion": "bends SO₄ groups"}, {"frequency_cm-1": 459, "symmetry": "Bu (⊥ b)", "relative_intensity": 0, "raman_active": false, "kinetic_energy": "O 97%", "motion": "bends SO₄ groups"}, {"frequency_cm-1": 470, "symmetry": "Au (∥ b)", "relative_intensity": 0, "raman_active": false, "kinetic_energy": "O 92%", "motion": "bends SO₄ groups"}, {"frequency_cm-1": 471, "symmetry": "Bg", "relative_intensity": null, "raman_active": true, "kinetic_energy": "O 97%", "motion": "bends SO₄ groups"}, {"frequency_cm-1": 579, "symmetry": "Bu (⊥ b)", "relative_intensity": 3, "raman_active": false, "kinetic_energy": "O 48%, H 36%, S 16%", "motion": "bends SO₄ groups"}, {"frequency_cm-1": 587, "symmetry": "Ag", "relative_intensity": null, "raman_active": true, "kinetic_energy": "O 63%, S 20%, H 17%", "motion": "bends SO₄ groups"}, {"frequency_cm-1": 589, "symmetry": "Au (∥ b)", "relative_intensity": 0, "raman_active": false, "kinetic_energy": "O 56%, H 28%, S 15%", "motion": "bends SO₄ groups"}, {"frequency_cm-1": 596, "symmetry": "Bg", "relative_intensity": null, "raman_active": true, "kinetic_energy": "O 70%, S 19%", "motion": "bends SO₄ groups"}, {"frequency_cm-1": 602, "symmetry": "Au (∥ b)", "relative_intensity": 0, "raman_active": false, "kinetic_energy": "O 65%, S 18%, H 16%", "motion": "bends SO₄ groups"}, {"frequency_cm-1": 604, "symmetry": "Bg", "relative_intensity": null, "raman_active": true, "kinetic_energy": "O 55%, H 30%, S 15%", "motion": "bends SO₄ groups"}, {"frequency_cm-1": 604, "symmetry": "Bu (⊥ b)", "relative_intensity": 1, "raman_active": false, "kinetic_energy": "O 68%, S 19%", "motion": "bends SO₄ groups"}, {"frequency_cm-1": 605, "symmetry": "Ag", "relative_intensity": null, "raman_active": true, "kinetic_energy": "O 57%, H 27%, S 16%", "motion": "bends SO₄ groups"}, {"frequency_cm-1": 611, "symmetry": "Au (∥ b)", "relative_intensity": 0, "raman_active": false, "kinetic_energy": "O 58%, H 25%, S 16%", "motion": "bends SO₄ groups"}, {"frequency_cm-1": 612, "symmetry": "Bg", "relative_intensity": null, "raman_active": true, "kinetic_energy": "O 55%, H 32%", "motion": "bends SO₄ groups"}, {"frequency_cm-1": 614, "symmetry": "Bu (⊥ b)", "relative_intensity": 5, "raman_active": false, "kinetic_energy": "O 60%, H 27%", "motion": "bends SO₄ groups"}, {"frequency_cm-1": 617, "symmetry": "Ag", "relative_intensity": null, "raman_active": true, "kinetic_energy": "O 49%, H 41%", "motion": "bends SO₄ groups"}, {"frequency_cm-1": 619, "symmetry": "Au (∥ b)", "relative_intensity": 4, "raman_active": false, "kinetic_energy": "H 78%, O 19%", "motion": "turns H₂O groups"}, {"frequency_cm-1": 622, "symmetry": "Bu (⊥ b)", "relative_intensity": 11, "raman_active": false, "kinetic_energy": "H 64%, O 27%", "motion": "turns H₂O groups"}, {"frequency_cm-1": 624, "symmetry": "Bg", "relative_intensity": null, "raman_active": true, "kinetic_energy": "H 48%, O 41%"}, {"frequency_cm-1": 625, "symmetry": "Ag", "relative_intensity": null, "raman_active": true, "kinetic_energy": "O 54%, H 31%", "motion": "bends SO₄ groups"}, {"frequency_cm-1": 633, "symmetry": "Au (∥ b)", "relative_intensity": 4, "raman_active": false, "kinetic_energy": "H 50%, O 40%"}, {"frequency_cm-1": 639, "symmetry": "Bu (⊥ b)", "relative_intensity": 3, "raman_active": false, "kinetic_energy": "H 59%, O 34%", "motion": "turns H₂O groups"}, {"frequency_cm-1": 645, "symmetry": "Ag", "relative_intensity": null, "raman_active": true, "kinetic_energy": "H 86%", "motion": "turns H₂O groups"}, {"frequency_cm-1": 645, "symmetry": "Bg", "relative_intensity": null, "raman_active": true, "kinetic_energy": "H 84%", "motion": "turns H₂O groups"}, {"frequency_cm-1": 664, "symmetry": "Ag", "relative_intensity": null, "raman_active": true, "kinetic_energy": "H 93%", "motion": "turns H₂O groups"}, {"frequency_cm-1": 670, "symmetry": "Bg", "relative_intensity": null, "raman_active": true, "kinetic_energy": "H 91%", "motion": "turns H₂O groups"}, {"frequency_cm-1": 672, "symmetry": "Au (∥ b)", "relative_intensity": 6, "raman_active": false, "kinetic_energy": "H 93%", "motion": "turns H₂O groups"}, {"frequency_cm-1": 679, "symmetry": "Bu (⊥ b)", "relative_intensity": 4, "raman_active": false, "kinetic_energy": "H 95%", "motion": "turns H₂O groups"}, {"frequency_cm-1": 760, "symmetry": "Ag", "relative_intensity": null, "raman_active": true, "kinetic_energy": "H 91%", "motion": "turns H₂O groups"}, {"frequency_cm-1": 765, "symmetry": "Bu (⊥ b)", "relative_intensity": 2, "raman_active": false, "kinetic_energy": "H 92%", "motion": "turns H₂O groups"}, {"frequency_cm-1": 767, "symmetry": "Bg", "relative_intensity": null, "raman_active": true, "kinetic_energy": "H 90%", "motion": "turns H₂O groups"}, {"frequency_cm-1": 767, "symmetry": "Au (∥ b)", "relative_intensity": 13, "raman_active": false, "kinetic_energy": "H 93%", "motion": "turns H₂O groups"}, {"frequency_cm-1": 803, "symmetry": "Bg", "relative_intensity": null, "raman_active": true, "kinetic_energy": "H 96%", "motion": "turns H₂O groups"}, {"frequency_cm-1": 806, "symmetry": "Au (∥ b)", "relative_intensity": 0, "raman_active": false, "kinetic_energy": "H 95%", "motion": "turns H₂O groups"}, {"frequency_cm-1": 809, "symmetry": "Ag", "relative_intensity": null, "raman_active": true, "kinetic_energy": "H 96%", "motion": "turns H₂O groups"}, {"frequency_cm-1": 810, "symmetry": "Bu (⊥ b)", "relative_intensity": 9, "raman_active": false, "kinetic_energy": "H 93%", "motion": "turns H₂O groups"}, {"frequency_cm-1": 816, "symmetry": "Au (∥ b)", "relative_intensity": 0, "raman_active": false, "kinetic_energy": "H 93%", "motion": "turns H₂O groups"}, {"frequency_cm-1": 825, "symmetry": "Ag", "relative_intensity": null, "raman_active": true, "kinetic_energy": "H 93%", "motion": "turns H₂O groups"}, {"frequency_cm-1": 827, "symmetry": "Bu (⊥ b)", "relative_intensity": 9, "raman_active": false, "kinetic_energy": "H 93%", "motion": "turns H₂O groups"}, {"frequency_cm-1": 829, "symmetry": "Bg", "relative_intensity": null, "raman_active": true, "kinetic_energy": "H 95%", "motion": "turns H₂O groups"}, {"frequency_cm-1": 867, "symmetry": "Bg", "relative_intensity": null, "raman_active": true, "kinetic_energy": "H 92%", "motion": "turns H₂O groups"}, {"frequency_cm-1": 877, "symmetry": "Ag", "relative_intensity": null, "raman_active": true, "kinetic_energy": "H 95%", "motion": "turns H₂O groups"}, {"frequency_cm-1": 880, "symmetry": "Bu (⊥ b)", "relative_intensity": 4, "raman_active": false, "kinetic_energy": "H 94%", "motion": "turns H₂O groups"}, {"frequency_cm-1": 886, "symmetry": "Au (∥ b)", "relative_intensity": 0, "raman_active": false, "kinetic_energy": "H 95%", "motion": "turns H₂O groups"}, {"frequency_cm-1": 892, "symmetry": "Ag", "relative_intensity": null, "raman_active": true, "kinetic_energy": "H 95%", "motion": "turns H₂O groups"}, {"frequency_cm-1": 892, "symmetry": "Au (∥ b)", "relative_intensity": 2, "raman_active": false, "kinetic_energy": "H 93%", "motion": "turns H₂O groups"}, {"frequency_cm-1": 892, "symmetry": "Bg", "relative_intensity": null, "raman_active": true, "kinetic_energy": "H 96%", "motion": "turns H₂O groups"}, {"frequency_cm-1": 897, "symmetry": "Bu (⊥ b)", "relative_intensity": 3, "raman_active": false, "kinetic_energy": "H 95%", "motion": "turns H₂O groups"}, {"frequency_cm-1": 898, "symmetry": "Ag", "relative_intensity": null, "raman_active": true, "kinetic_energy": "H 96%", "motion": "turns H₂O groups"}, {"frequency_cm-1": 912, "symmetry": "Au (∥ b)", "relative_intensity": 0, "raman_active": false, "kinetic_energy": "H 96%", "motion": "turns H₂O groups"}, {"frequency_cm-1": 912, "symmetry": "Bu (⊥ b)", "relative_intensity": 2, "raman_active": false, "kinetic_energy": "H 95%", "motion": "turns H₂O groups"}, {"frequency_cm-1": 914, "symmetry": "Bg", "relative_intensity": null, "raman_active": true, "kinetic_energy": "H 95%", "motion": "turns H₂O groups"}, {"frequency_cm-1": 977, "symmetry": "Bu (⊥ b)", "relative_intensity": 1, "raman_active": false, "kinetic_energy": "O 99%", "motion": "stretches S–O symmetrically"}, {"frequency_cm-1": 977, "symmetry": "Au (∥ b)", "relative_intensity": 0, "raman_active": false, "kinetic_energy": "O 98%", "motion": "stretches S–O symmetrically"}, {"frequency_cm-1": 978, "symmetry": "Ag", "relative_intensity": null, "raman_active": true, "kinetic_energy": "O 98%", "motion": "stretches S–O symmetrically"}, {"frequency_cm-1": 978, "symmetry": "Bg", "relative_intensity": null, "raman_active": true, "kinetic_energy": "O 98%", "motion": "stretches S–O symmetrically"}, {"frequency_cm-1": 1076, "symmetry": "Bg", "relative_intensity": null, "raman_active": true, "kinetic_energy": "O 54%, S 45%", "motion": "stretches S–O antisymmetrically"}, {"frequency_cm-1": 1076, "symmetry": "Au (∥ b)", "relative_intensity": 5, "raman_active": false, "kinetic_energy": "O 53%, S 45%", "motion": "stretches S–O antisymmetrically"}, {"frequency_cm-1": 1076, "symmetry": "Ag", "relative_intensity": null, "raman_active": true, "kinetic_energy": "O 54%, S 45%", "motion": "stretches S–O antisymmetrically"}, {"frequency_cm-1": 1081, "symmetry": "Bu (⊥ b)", "relative_intensity": 51, "raman_active": false, "kinetic_energy": "O 54%, S 44%", "motion": "stretches S–O antisymmetrically"}, {"frequency_cm-1": 1085, "symmetry": "Ag", "relative_intensity": null, "raman_active": true, "kinetic_energy": "O 54%, S 44%", "motion": "stretches S–O antisymmetrically"}, {"frequency_cm-1": 1098, "symmetry": "Bu (⊥ b)", "relative_intensity": 27, "raman_active": false, "kinetic_energy": "O 53%, S 45%", "motion": "stretches S–O antisymmetrically"}, {"frequency_cm-1": 1103, "symmetry": "Au (∥ b)", "relative_intensity": 37, "raman_active": false, "kinetic_energy": "O 54%, S 45%", "motion": "stretches S–O antisymmetrically"}, {"frequency_cm-1": 1109, "symmetry": "Bg", "relative_intensity": null, "raman_active": true, "kinetic_energy": "O 54%, S 45%", "motion": "stretches S–O antisymmetrically"}, {"frequency_cm-1": 1129, "symmetry": "Bu (⊥ b)", "relative_intensity": 33, "raman_active": false, "kinetic_energy": "O 54%, S 45%", "motion": "stretches S–O antisymmetrically"}, {"frequency_cm-1": 1132, "symmetry": "Ag", "relative_intensity": null, "raman_active": true, "kinetic_energy": "O 53%, S 45%", "motion": "stretches S–O antisymmetrically"}, {"frequency_cm-1": 1137, "symmetry": "Au (∥ b)", "relative_intensity": 9, "raman_active": false, "kinetic_energy": "O 54%, S 45%", "motion": "stretches S–O antisymmetrically"}, {"frequency_cm-1": 1158, "symmetry": "Bg", "relative_intensity": null, "raman_active": true, "kinetic_energy": "O 54%, S 45%", "motion": "stretches S–O antisymmetrically"}, {"frequency_cm-1": 1635, "symmetry": "Ag", "relative_intensity": null, "raman_active": true, "kinetic_energy": "H 94%", "motion": "bends H₂O groups"}, {"frequency_cm-1": 1636, "symmetry": "Au (∥ b)", "relative_intensity": 0, "raman_active": false, "kinetic_energy": "H 94%", "motion": "bends H₂O groups"}, {"frequency_cm-1": 1637, "symmetry": "Bu (⊥ b)", "relative_intensity": 4, "raman_active": false, "kinetic_energy": "H 94%", "motion": "bends H₂O groups"}, {"frequency_cm-1": 1639, "symmetry": "Bg", "relative_intensity": null, "raman_active": true, "kinetic_energy": "H 94%", "motion": "bends H₂O groups"}, {"frequency_cm-1": 1669, "symmetry": "Au (∥ b)", "relative_intensity": 4, "raman_active": false, "kinetic_energy": "H 94%", "motion": "bends H₂O groups"}, {"frequency_cm-1": 1669, "symmetry": "Bu (⊥ b)", "relative_intensity": 4, "raman_active": false, "kinetic_energy": "H 94%", "motion": "bends H₂O groups"}, {"frequency_cm-1": 1669, "symmetry": "Bg", "relative_intensity": null, "raman_active": true, "kinetic_energy": "H 94%", "motion": "bends H₂O groups"}, {"frequency_cm-1": 1670, "symmetry": "Ag", "relative_intensity": null, "raman_active": true, "kinetic_energy": "H 93%", "motion": "bends H₂O groups"}, {"frequency_cm-1": 1682, "symmetry": "Ag", "relative_intensity": null, "raman_active": true, "kinetic_energy": "H 94%", "motion": "bends H₂O groups"}, {"frequency_cm-1": 1685, "symmetry": "Bu (⊥ b)", "relative_intensity": 3, "raman_active": false, "kinetic_energy": "H 93%", "motion": "bends H₂O groups"}, {"frequency_cm-1": 1686, "symmetry": "Bg", "relative_intensity": null, "raman_active": true, "kinetic_energy": "H 93%", "motion": "bends H₂O groups"}, {"frequency_cm-1": 1687, "symmetry": "Au (∥ b)", "relative_intensity": 1, "raman_active": false, "kinetic_energy": "H 93%", "motion": "bends H₂O groups"}, {"frequency_cm-1": 3326, "symmetry": "Ag", "relative_intensity": null, "raman_active": true, "kinetic_energy": "H 95%", "motion": "stretches O–H"}, {"frequency_cm-1": 3329, "symmetry": "Au (∥ b)", "relative_intensity": 21, "raman_active": false, "kinetic_energy": "H 94%", "motion": "stretches O–H"}, {"frequency_cm-1": 3330, "symmetry": "Bu (⊥ b)", "relative_intensity": 100, "raman_active": false, "kinetic_energy": "H 94%", "motion": "stretches O–H"}, {"frequency_cm-1": 3333, "symmetry": "Bg", "relative_intensity": null, "raman_active": true, "kinetic_energy": "H 95%", "motion": "stretches O–H"}, {"frequency_cm-1": 3344, "symmetry": "Bu (⊥ b)", "relative_intensity": 55, "raman_active": false, "kinetic_energy": "H 93%", "motion": "stretches O–H"}, {"frequency_cm-1": 3345, "symmetry": "Au (∥ b)", "relative_intensity": 28, "raman_active": false, "kinetic_energy": "H 95%", "motion": "stretches O–H"}, {"frequency_cm-1": 3348, "symmetry": "Bg", "relative_intensity": null, "raman_active": true, "kinetic_energy": "H 93%", "motion": "stretches O–H"}, {"frequency_cm-1": 3350, "symmetry": "Ag", "relative_intensity": null, "raman_active": true, "kinetic_energy": "H 93%", "motion": "stretches O–H"}, {"frequency_cm-1": 3363, "symmetry": "Ag", "relative_intensity": null, "raman_active": true, "kinetic_energy": "H 95%", "motion": "stretches O–H"}, {"frequency_cm-1": 3367, "symmetry": "Au (∥ b)", "relative_intensity": 30, "raman_active": false, "kinetic_energy": "H 94%", "motion": "stretches O–H"}, {"frequency_cm-1": 3368, "symmetry": "Bg", "relative_intensity": null, "raman_active": true, "kinetic_energy": "H 94%", "motion": "stretches O–H"}, {"frequency_cm-1": 3370, "symmetry": "Bu (⊥ b)", "relative_intensity": 70, "raman_active": false, "kinetic_energy": "H 95%", "motion": "stretches O–H"}, {"frequency_cm-1": 3374, "symmetry": "Bu (⊥ b)", "relative_intensity": 7, "raman_active": false, "kinetic_energy": "H 94%", "motion": "stretches O–H"}, {"frequency_cm-1": 3374, "symmetry": "Ag", "relative_intensity": null, "raman_active": true, "kinetic_energy": "H 93%", "motion": "stretches O–H"}, {"frequency_cm-1": 3380, "symmetry": "Au (∥ b)", "relative_intensity": 84, "raman_active": false, "kinetic_energy": "H 94%", "motion": "stretches O–H"}, {"frequency_cm-1": 3426, "symmetry": "Bg", "relative_intensity": null, "raman_active": true, "kinetic_energy": "H 95%", "motion": "stretches O–H"}, {"frequency_cm-1": 3430, "symmetry": "Bu (⊥ b)", "relative_intensity": 62, "raman_active": false, "kinetic_energy": "H 95%", "motion": "stretches O–H"}, {"frequency_cm-1": 3438, "symmetry": "Ag", "relative_intensity": null, "raman_active": true, "kinetic_energy": "H 94%", "motion": "stretches O–H"}, {"frequency_cm-1": 3442, "symmetry": "Au (∥ b)", "relative_intensity": 15, "raman_active": false, "kinetic_energy": "H 93%", "motion": "stretches O–H"}, {"frequency_cm-1": 3448, "symmetry": "Bg", "relative_intensity": null, "raman_active": true, "kinetic_energy": "H 92%", "motion": "stretches O–H antisymmetrically"}, {"frequency_cm-1": 3469, "symmetry": "Bu (⊥ b)", "relative_intensity": 94, "raman_active": false, "kinetic_energy": "H 93%", "motion": "stretches O–H"}, {"frequency_cm-1": 3473, "symmetry": "Au (∥ b)", "relative_intensity": 2, "raman_active": false, "kinetic_energy": "H 94%", "motion": "stretches O–H"}, {"frequency_cm-1": 3475, "symmetry": "Ag", "relative_intensity": null, "raman_active": true, "kinetic_energy": "H 94%", "motion": "stretches O–H"}, {"frequency_cm-1": 3483, "symmetry": "Bg", "relative_intensity": null, "raman_active": true, "kinetic_energy": "H 94%", "motion": "stretches O–H"}]}, "structure": {"cell": {"a": 6.246, "b": 12.376, "c": 9.16, "beta": 105.53}, "sites": [["Rb", "4e", 0.3434, 0.1531, 0.6322], ["Co", "2a", 0, 0, 0], ["H", "4e", 0.0175, 0.6881, 0.649], ["H", "4e", 0.078, 0.5979, 0.7738], ["H", "4e", 0.0859, 0.1256, 0.2473], ["H", "4e", 0.3169, 0.0912, 0.2194], ["H", "4e", 0.3256, 0.644, 0.5259], ["H", "4e", 0.3372, 0.5622, 0.3985], ["S", "4e", 0.2734, 0.6369, 0.0952], ["O", "4e", 0.0168, 0.1134, 0.8286], ["O", "4e", 0.0605, 0.6752, 0.121], ["O", "4e", 0.1631, 0.1123, 0.1691], ["O", "4e", 0.2306, 0.5722, 0.9549], ["O", "4e", 0.2982, 0.5681, 0.4951], ["O", "4e", 0.3935, 0.5683, 0.2247], ["O", "4e", 0.4157, 0.7312, 0.0856]], "relaxed_in": "r²SCAN+U (U = 2.3 eV on Co)", "starting_structure": "a measured one from the Crystallography Open Database"}, "ground_state": {"method": "r²SCAN+U", "program": "dft", "energy_above_hull_meV_per_atom": 0, "magnetic_order": "ferromagnetic", "kind_of_order_is_decided_in_this_method": false}, "notes_on_the_results": {"notes": ["The second strongest line, at 3469 cm⁻¹, is 94% as strong as the strongest, so a small error could make them change places.", "The Born charges, as means over directions and each element's atoms, are 1.23 for Rb, 2.06 for Co, 0.62 for H, 3.36 for S and −1.33 for O. A line's dipole needn't follow from the mean Born charges, since their principal values run from 0.25 to 1.36 for H and from −2.43 to −0.77 for O.", "The remaining notes are on the crystal's structure and ground state.", "The magnetic order is undecided, since the lowest states are too close to rank with confidence."]}, "run_times": {"this_property": ["r²SCAN+U finite-difference Γ-point phonons with their ground state (62 atoms, 12 k-points, spin-polarised): 68 min on 16 vCPUs (Intel Xeon).", "r²SCAN+U single point with Berry-phase polarisation, 94 runs (62 atoms, 24 k-points, spin-polarised): 20 s to 1.8 min each on 16 vCPUs, summing to 1.9 h.", "HSE06 single point (62 atoms, 6 k-points, spin-polarised): 2.8 min on 16 vCPUs (Intel Xeon).", "HSE06 DFPT permittivity and Born charges with their ground state (62 atoms, 6 k-points, further k-points of its own for the field's response, spin-polarised): 12 min on 32 vCPUs (Intel Xeon).", "Together these used 56 vCPU-hours."]}}